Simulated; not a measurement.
{"formula": "AlGeO3", "space_group": "P-31m", "property": "phonon spectrum", "method": {"name": "harmonic phonons by finite displacements in r²SCAN", "program": "The DFT code for the forces and phonopy 4.13 for the interpolation, with our own scripts for the force constants and sums", "known_error": "In our tests of r²SCAN on insulators without moments, the highest optical frequency at Γ, without any longitudinal shift, was typically 1.3% from the measured one (91 crystals) and the entropy at 298 K 1.2% (62), with nine in ten within about 6 and 4%, but one soft polar mode was 30% too low."}, "notes": ["The force constants are from frozen waves at 8 distinct wavevectors, on a superlattice that is at least 15 Å across.", "The LO–TO splitting is from Born charges and ε∞ found by perturbation theory with r²SCAN.", "The optical frequencies at Γ are without the shift of the longitudinal modes.", "The sums over the modes are given whether or not the crystal survives to each temperature, and leave out anharmonicity and thermal expansion.", "An instability between the calculated wavevectors could be missed, as could a weak one to a uniform strain.", "The Debye temperature is that of a Debye spectrum with the same mean frequency, and can lie far from the usual one, which rests on the sound waves.", "The dispersion's lines are in the reciprocal axes of the conventional cell, and run from Γ up to the wave that doubles the primitive cell. A point with * is interpolated, which is least sure for the lowest branches, and can make a real mode imaginary. At ζ = 0 the longitudinal modes have their shift for that direction.", "The remaining notes are on the crystal's structure and ground state.", "The gap in r²SCAN is typically 20 to 30% too narrow, by our tests."], "structure": {"cell": {"a": 4.822, "c": 5.785}, "sites": [["Al", "2c", "1/3", "2/3", 0], ["Ge", "2e", 0, 0, 0.2916], ["O", "6k", 0.3446, 0, 0.1798]], "relaxed_in": "r²SCAN", "starting_structure": "a calculated one from the Open Quantum Materials Database"}, "values": {"has_imaginary_modes": false, "highest_frequency_cm-1": 855, "optical_frequencies_at_gamma_cm-1": [202, 202, 230, 286, 321, 321, 330, 330, 353, 405, 405, 477, 477, 501, 537, 537, 542, 544, 558, 558, 593, 674, 674, 692, 768, 768, 822], "highest_longitudinal_frequency_at_gamma_cm-1": 855, "frequencies_at_zone_boundary_cm-1": {"A": [61, 61, 158, 193, 193, 242, 288, 304, 304, 359, 359, 361, 404, 404, 477, 477, 500, 531, 531, 545, 559, 559, 585, 592, 677, 677, 768, 768, 811, 847], "L": [117, 186, 196, 204, 206, 222, 223, 281, 317, 334, 336, 351, 435, 442, 446, 466, 486, 487, 492, 560, 584, 589, 594, 607, 682, 695, 720, 786, 817, 830], "M": [142, 161, 187, 203, 210, 215, 228, 280, 318, 327, 337, 338, 426, 434, 456, 466, 483, 485, 511, 556, 569, 589, 589, 609, 676, 682, 775, 786, 827, 829]}, "dispersion_cm-1": {"(ζ, 0, 0)": {"ζ = 0": [0, 0, 0, 202, 202, 230, 286, 321, 321, 330, 334, 353, 405, 419, 477, 477, 501, 537, 537, 542, 544, 558, 593, 616, 674, 692, 768, 768, 822, 855], "ζ = 1/4*": [72, 108, 163, 199, 209, 230, 252, 312, 314, 328, 337, 346, 397, 424, 478, 482, 494, 506, 518, 544, 559, 577, 600, 610, 678, 681, 774, 775, 820, 846], "ζ = 1/2": [142, 161, 187, 203, 210, 215, 228, 280, 318, 327, 337, 338, 426, 434, 456, 466, 483, 485, 511, 556, 569, 589, 589, 609, 676, 682, 775, 786, 827, 829]}, "(ζ, ζ, 0)": {"ζ = 0": [0, 0, 0, 202, 202, 230, 286, 321, 321, 330, 334, 353, 405, 419, 477, 477, 501, 537, 537, 542, 544, 558, 593, 616, 674, 692, 768, 768, 822, 855], "ζ = 1/3*": [171, 171, 178, 201, 201, 212, 212, 247, 268, 323, 387, 387, 434, 442, 442, 459, 459, 479, 533, 547, 547, 573, 612, 612, 680, 680, 759, 812, 812, 832], "ζ = 1/2": [142, 161, 187, 203, 210, 215, 228, 280, 318, 327, 337, 338, 426, 434, 456, 466, 483, 485, 511, 556, 569, 589, 589, 609, 676, 682, 775, 786, 827, 829]}, "(0, 0, ζ)": {"ζ = 0": [0, 0, 0, 202, 202, 286, 300, 321, 321, 330, 330, 353, 405, 405, 477, 477, 501, 537, 537, 544, 558, 558, 573, 593, 674, 674, 768, 768, 822, 841], "ζ = 1/4*": [46, 46, 99, 196, 196, 276, 287, 309, 309, 348, 348, 358, 404, 404, 477, 477, 501, 533, 533, 545, 561, 561, 579, 593, 676, 676, 768, 768, 815, 846], "ζ = 1/2": [61, 61, 158, 193, 193, 242, 288, 304, 304, 359, 359, 361, 404, 404, 477, 477, 500, 531, 531, 545, 559, 559, 585, 592, 677, 677, 768, 768, 811, 847]}}, "density_of_states": {"bin_width_cm-1": 50, "percent_of_modes": [0, 1, 4, 6, 11, 4, 10, 4, 7, 11, 6, 10, 5, 7, 2, 5, 7, 0]}, "mean_frequency_cm-1": 455, "mean_frequency_by_element_cm-1": {"Al": 434, "Ge": 283, "O": 520}, "debye_temperature_of_the_mean_frequency_K": 874, "widest_gap_cm-1": 57, "branch_groups": [{"branches": 24, "range_cm-1": [0, 617], "kinetic_energy_percent": {"O": 53, "Al": 24, "Ge": 23}}, {"branches": 6, "range_cm-1": [674, 855], "kinetic_energy_percent": {"O": 88}}], "zero_point_energy_meV_per_atom": 84.7, "vibrational_free_energy_meV_per_atom": {"50 K": 85, "100 K": 84, "200 K": 79, "298 K": 68, "600 K": 3, "1000 K": -137}, "vibrational_entropy_J_per_K_mol_atoms": {"50 K": 0.4, "100 K": 2.2, "200 K": 7.7, "298 K": 13.4, "600 K": 27.4, "1000 K": 39.2}, "isochoric_heat_capacity_J_per_K_mol_atoms": {"50 K": 1.1, "100 K": 4.6, "200 K": 11.9, "298 K": 16.8, "600 K": 22.3, "1000 K": 23.9}, "isochoric_specific_heat_at_298_K_J_per_g_K": 0.567, "mean_on_site_force_constant_N_per_m": {"Al": 340, "Ge": 473, "O": 291}, "rms_displacement_along_one_axis_at_298_K_Å": {"Al": 0.062, "Ge": 0.056, "O": 0.069}, "rms_displacement_along_one_axis_at_0_K_Å": {"Al": 0.042, "Ge": 0.033, "O": 0.05}, "rms_displacement_by_axis_at_298_K_Å": {"Al": {"c": 0.072, "perpendicular to c": 0.056}, "Ge": {"c": 0.055, "perpendicular to c": 0.057}, "O": {"c": 0.078, "perpendicular to c": 0.064}}}, "ground_state": {"method": "r²SCAN", "program": "dft", "energy_above_hull_meV_per_atom": 19, "magnetic_order": "none"}, "notes_on_the_results": {"notes": ["The zone's boundary is listed only where a wave doubles the cell. The softest mode there has 45% of its kinetic energy on Ge, 35% on O and 20% on Al, and moves the atoms mostly perpendicular to c."]}, "run_times": {"this_property": ["r²SCAN single point, 31 runs: from 5 s (10 atoms, 96 k-points) to 46 s (20 atoms, 48 k-points) on 4 vCPUs, summing to 14 min.", "r²SCAN single point, 29 runs: from 8 s (30 atoms, 32 k-points) to 26 s (60 atoms, 16 k-points) on 16 vCPUs, summing to 8.2 min.", "r²SCAN single point (60 atoms, 16 k-points): 3 s on one H100 GPU.", "r²SCAN DFPT permittivity and Born charges with their ground state (10 atoms, 81 k-points, further k-points of its own for the field's response): 15 s on 4 vCPUs (Intel Xeon 6975P-C).", "phonopy, phonon spectrum and thermal properties from given force constants (10 atoms): 3 s on 4 vCPUs (Intel Xeon).", "phonopy, phonon density of states from given force constants (10 atoms): 3 s on 4 vCPUs (AMD EPYC).", "phonopy, phonon dispersion from given force constants (10 atoms): 1 s on 4 vCPUs (Intel Xeon).", "Together these used 3.1 vCPU-hours and 3 s of an H100."]}}